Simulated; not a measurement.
{"formula": "YbSiN2", "space_group": "P2_1/c", "property": "magnetic ground state among collinear orders", "method": {"name": "r²SCAN", "program": "dft", "known_error": "On compounds of Ce, Yb and the actinides in our tests, it told rightly whether a magnet has a net moment or is an antiferromagnet in 29 of 41, and gave moments to 30 of 43 that have no magnetic order. Its competing phases and elements may have used any of our builds. Put on one zero, their energies agreed within 0.13 meV per atom in nine of ten, but about one magnetic run in fifty ended in another state."}, "notes": ["The values leave out spin–orbit coupling.", "r²SCAN binds trivalent Yb too weakly, by about 0.6 eV for each Yb atom beyond its usual error, and divalent YbCl₂ by 0.4, in our tests against measurement.", "r²SCAN puts ytterbium's filled 4f states too high, so the real gap may be much wider than r²SCAN's.", "With spin–orbit coupling a gap in r²SCAN is usually too narrow, so it needn't be nearer the real one than the gap without."], "structure": {"cell": {"a": 5.567, "b": 7.211, "c": 5.359, "beta": 111.35}, "sites": [["Yb", "4e", 0.1548, 0.0922, 0.3204], ["Si", "4e", 0.4007, 0.6425, 0.404], ["N", "4e", 0.2712, 0.0782, 0.9338], ["N", "4e", 0.308, 0.6831, 0.0659]], "relaxed_in": "r²SCAN", "starting_structure": "a guess, made by putting other elements into another crystal's structure, and relaxing or resizing it with learned potentials"}, "values": {"magnetic_order": "none", "kind_of_order_is_decided_in_this_method": true, "net_moment_μB_per_formula_unit": 0.0}, "ground_state": {"method": "r²SCAN", "program": "dft", "energy_above_hull_meV_per_atom": 86}, "notes_on_the_results": {"notes": ["No moments survive from a start with parallel spins."]}}